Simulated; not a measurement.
{"formula": "Zr3CoNiPtAl3", "space_group": "P-6", "property": "magnetic moments under pressure", "method": {"name": "r²SCAN, from cells of slightly less and more volume with the shape and atoms relaxed, at 0 K", "program": "dft", "known_error": "In our tests of r²SCAN on three strongly magnetic metals, the net moment's fall with pressure was within 12% of the measured one in two of them, but three times too small in YFe₂, and in 29 crystals whose d ln m/d ln V was 1 or more, another meta-GGA found no magnetic order in half, and typically differed by a factor of two in the rest."}, "notes": ["The values leave out spin–orbit coupling.", "The remaining notes are on the crystal's structure and ground state.", "r²SCAN can give a metal moments that are too large, or that the real one lacks, and can choose the wrong order."], "caution": "The crystal's structure or ground state is in some doubt; see the notes after the results.", "values": {"log_moment_slope_with_log_volume": 4.77, "hydrostatic_bulk_modulus_GPa": 152}, "structure": {"cell": {"a": 7.054, "c": 3.425}, "sites": [["Zr", "3j", 0.3152, 0.0637, 0], ["Co", "1b", 0, 0, 0.5], ["Ni", "1c", "1/3", "2/3", 0], ["Pt", "1f", "2/3", "1/3", 0.5], ["Al", "3k", 0.0851, 0.6645, 0.5]], "relaxed_in": "r²SCAN", "starting_structure": "a calculated one from the Open Quantum Materials Database"}, "ground_state": {"method": "r²SCAN", "program": "dft", "energy_above_hull_meV_per_atom": 0, "magnetic_order": "antiferromagnetic", "kind_of_order_is_decided_in_this_method": false}, "notes_on_the_results": {"notes": ["With 2% less and more volume (steps of 0.02 in ln V), and the shape and atoms relaxed, in the same magnetic order, the pressure changes by +3.17 and −2.91 GPa, which is a bulk modulus of 152 GPa. Each 1% of volume changes a by 0.32% and c by 0.36%.", "The integral of the spin density's size, which is 0.13 μB per atom, changes by −9.52% when squeezed and by +9.57% when stretched, so d ln m/d ln V is 4.77.", "The remaining notes are on the crystal's structure and ground state.", "The magnetic order is undecided, since the lowest states are too close to rank with confidence.", "In its magnetic order, a distortion shifts atoms by up to 0.02 Å, which is averaged out in the structure that is given."]}, "run_times": {"this_property": ["r²SCAN relaxation in a fixed cell, 7 runs (36 atoms, 196 k-points, spin-polarised): from 2.0 min (1 step) to 4.8 min (4 steps) on 16 vCPUs (AMD EPYC), summing to 20 min."]}}